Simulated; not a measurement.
{"formula": "C9H16N2O3", "space_group": "P-1", "property": "orbital make-up of the electronic states", "method": {"name": "r²SCAN+rVV10, with Löwdin's projections of the states", "program": "our DFT code", "known_error": "In our tests on 61 crystals, our DFT code and VASP agreed within 0.05 eV on a centre and 1 point on a share nine times in ten, but another choice of orbitals often changes a share by 10 to 60% of itself, and typically moves a centre by 0.1 eV, or by 0.3 for an early metal's d and 0.7 for a metal's p."}, "notes": ["Our DFT code projects the states on free atoms' orbitals, made orthogonal by Löwdin's method, and our own script averages over energy, so counts and shares are approximate.", "A shell's centre is the mean energy of the middle 80% of its filled states, over all its element's atoms, and its marks are the means around their 10% and 90% points. Its count includes its share of the bonds, so a formally empty shell has one too.", "What a shell has below the lowest energy that is counted, as in the 2s bands of N, O and F, is left out, so its count can be short.", "Energies are from the valence-band top, and states are counted down to −12 eV. A shell may have gaps between its marks, so its centre is a mean and needn't be a level. Weight in a distant band can pull a mark far out, and the centre too.", "The shares of the highest filled and the lowest empty state are means over any states that are degenerate with them. Those within 0.3 eV can differ, since a flatter band nearby can outweigh that state.", "The rest of the states lies in shells that aren't named, such as most elements' outer s, or in no orbital, as between the atoms.", "The remaining notes are on the crystal's structure and ground state.", "In a crystal of molecules, the gap in r²SCAN+rVV10 was typically 35 to 45% narrower than by G₀W₀ in our tests."], "structure": {"cell": {"a": 5.662, "b": 7.973, "c": 11.587, "alpha": 84.53, "beta": 78.19, "gamma": 71}, "sites": [["C", "2i", 0.0181, 0.1383, 0.3094], ["C", "2i", 0.0883, 0.4555, 0.6676], ["C", "2i", 0.1294, 0.6963, 0.866], ["C", "2i", 0.1552, 0.27, 0.7247], ["C", "2i", 0.217, 0.7364, 0.6165], ["C", "2i", 0.2564, 0.0478, 0.1123], ["C", "2i", 0.2787, 0.5509, 0.675], ["C", "2i", 0.4327, 0.8152, 0.6082], ["C", "2i", 0.485, 0.4323, 0.8537], ["H", "2i", 0.0329, 0.1992, 0.7054], ["H", "2i", 0.1029, 0.4643, 0.2915], ["H", "2i", 0.0832, 0.4475, 0.5748], ["H", "2i", 0.1492, 0.8369, 0.4621], ["H", "2i", 0.13, 0.2736, 0.8206], ["H", "2i", 0.1916, 0.9507, 0.0781], ["H", "2i", 0.3262, 0.1248, 0.0387], ["H", "2i", 0.3519, 0.193, 0.6901], ["H", "2i", 0.4052, 0.9804, 0.1624], ["H", "2i", 0.3807, 0.9474, 0.5667], ["H", "2i", 0.391, 0.3638, 0.9254], ["H", "2i", 0.3945, 0.6628, 0.2121], ["H", "2i", 0.3948, 0.2689, 0.4453], ["H", "2i", 0.3975, 0.5106, 0.1091], ["H", "2i", 0.4673, 0.4731, 0.6301], ["H", "2i", 0.4725, 0.827, 0.6947], ["O", "2i", 0.1223, 0.7044, 0.9718], ["O", "2i", 0.1651, 0.0119, 0.354], ["O", "2i", 0.169, 0.7224, 0.504], ["N", "2i", 0.0492, 0.1698, 0.1903], ["N", "2i", 0.2991, 0.5682, 0.7971]], "relaxed_in": "r²SCAN+rVV10", "starting_structure": "a measured one from the Crystallography Open Database"}, "values": {"filled_shells": {"C 2p": {"electrons_per_atom": 2.7, "centre_eV": -4.73, "lower_mark_eV": -8.4, "upper_mark_eV": -2.2}, "H 1s": {"electrons_per_atom": 0.7, "centre_eV": -4.63, "lower_mark_eV": -9.0, "upper_mark_eV": -2.1}, "O 2p": {"electrons_per_atom": 4.7, "centre_eV": -3.13, "lower_mark_eV": -7.1, "upper_mark_eV": -0.6}, "N 2p": {"electrons_per_atom": 3.2, "centre_eV": -4.66, "lower_mark_eV": -9.9, "upper_mark_eV": -0.1}}, "shares_within_0.3_eV_of_the_valence_band_top_percent": {"N 2p": 52, "O 2p": 18, "C 2p": 18, "H 1s": 11, "the rest": 2}, "shares_within_0.3_eV_of_the_conduction_band_bottom_percent": {"C 2p": 56, "O 2p": 27, "N 2p": 8, "H 1s": 3, "the rest": 5}, "shares_of_the_highest_filled_state_percent": {"N 2p": 53, "O 2p": 18, "C 2p": 17, "H 1s": 10, "the rest": 2}, "shares_of_the_lowest_empty_state_percent": {"C 2p": 56, "O 2p": 27, "N 2p": 7, "H 1s": 4, "the rest": 7}}, "ground_state": {"method": "r²SCAN+rVV10", "program": "our DFT code", "energy_above_hull_meV_per_atom": 127, "magnetic_order": "none"}, "run_times": {"this_property": ["Our DFT code, r²SCAN+rVV10 single point with density of states (60 atoms, 60 k-points, 440-point k-mesh for the density of states): 2.0 min on 16 vCPUs (AMD EPYC)."]}}